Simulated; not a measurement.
{"formula": "Ta6PtGa", "space_group": "Pm-3", "property": "orbital make-up of the electronic states", "method": {"name": "r²SCAN, with Löwdin's projections of the states", "program": "our DFT code", "known_error": "In our tests on 61 crystals, our DFT code and VASP agreed within 0.05 eV on a centre and 1 point on a share nine times in ten, but another choice of orbitals often changes a share by 10 to 60% of itself, and typically moves a centre by 0.1 eV, or by 0.3 for an early metal's d and 0.7 for a metal's p."}, "notes": ["Our DFT code projects the states on free atoms' orbitals, made orthogonal by Löwdin's method, and our own script averages over energy, so counts and shares are approximate.", "A shell's centre is the mean energy of the middle 80% of its filled states, over all its element's atoms, and its marks are the means around their 10% and 90% points. Its count includes its share of the bonds, so a formally empty shell has one too.", "Energies are from the Fermi level, and states are counted down to −12 eV, or −17 for Ta 5d, Ga 4s and Ga 4p. A shell may have gaps between its marks, so its centre is a mean and needn't be a level. Weight in a distant band can pull a mark far out, and the centre too.", "Densities of states are of both spins, and are converged to about 5%, except beside narrow peaks and in dips. Those at the Fermi level are averaged over about 0.1 eV, so beside a steep edge they take in its tail.", "The rest of the states lies in shells that aren't named, such as most elements' outer s, or in no orbital, as between the atoms. Most metals' empty p shells aren't projected on, so their neighbours' counts and shares take in part of that weight.", "These states are calculated without spin–orbit coupling, which would split Pt 5d and Ta 5d."], "structure": {"cell": {"a": 5.163}, "sites": [["Ta", "6f", 0.2483, 0, 0.5], ["Pt", "1a", 0, 0, 0], ["Ga", "1b", 0.5, 0.5, 0.5]], "relaxed_in": "r²SCAN", "starting_structure": "a calculated one, made by putting other elements into a structure from the Materials Project or the Crystallography Open Database and relaxing it with the learned potential PET-OMat"}, "values": {"filled_shells": {"Ta 5d": {"electrons_per_atom": 4.0, "centre_eV": -2.39, "lower_mark_eV": -5.3, "upper_mark_eV": -0.6}, "Pt 5d": {"electrons_per_atom": 8.6, "centre_eV": -4.72, "lower_mark_eV": -5.6, "upper_mark_eV": -2.6}, "Ga 4s": {"electrons_per_atom": 1.1, "centre_eV": -7.59, "lower_mark_eV": -8.9, "upper_mark_eV": -3.5}, "Ga 4p": {"electrons_per_atom": 2.5, "centre_eV": -3.46, "lower_mark_eV": -6.0, "upper_mark_eV": -1.3}}, "states_at_the_fermi_level_per_eV_per_atom": 1.2, "mean_states_per_eV_per_atom_in_ranges_from_the_fermi_level": {"−1.5 to 0 eV": 0.71, "−0.3 to 0 eV": 0.87, "0 to 0.3 eV": 1.33, "0 to 1.5 eV": 0.66}, "shares_at_the_fermi_level_percent": {"Ta 5d": 80, "Pt 5d": 5, "Ga 4p": 2, "Ga 4s": 1, "the rest": 12}, "states_at_the_fermi_level_per_eV_per_atom_of_its_element": {"Ta 5d": 1.28, "Pt 5d": 0.49, "Ga 4s": 0.049, "Ga 4p": 0.23}}, "ground_state": {"method": "r²SCAN", "program": "our DFT code", "energy_above_hull_meV_per_atom": 67, "magnetic_order": "none"}, "notes_on_the_results": {"notes": ["Within 1.5 eV of the Fermi level the density of states, per eV and atom and averaged over about 0.1 eV, is highest (1.43) at +0.15 eV. It stays above half of that from −0.23 to +0.53 eV. Within 1.5 eV of the Fermi level it is lowest (0.26) at +1.45 eV."]}, "run_times": {"this_property": ["Our DFT code, r²SCAN single point with density of states (8 atoms, 7×7×7 k-mesh, 13×13×13 k-mesh for the density of states): 27 s on 4 vCPUs (AMD EPYC)."]}}